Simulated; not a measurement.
{"formula": "C16H12FIO2S", "space_group": "P-1", "property": "refractive index and optical absorption", "method": {"name": "r²SCAN+rVV10 by independent particles, moved to HSE06's gap, without excitons, local fields, phonons or spin–orbit coupling", "program": "dft", "known_error": "In our tests on three crystals of molecules or rare-gas atoms the refractive index was 6 to 9% too high, partly because their relaxed cells are denser than the measured ones."}, "notes": ["Local fields, which are strong in a molecule or a molecular ion, would lower the index most along its bonds, and can halve the birefringence, though they hardly changed a carbonate's. If p, d or f levels of I form a band edge, spin–orbit coupling mixes them, which can brighten a weak or forbidden transition, though not one that parity forbids, and can shrink the spread between polarisations.", "The onsets rest on HSE06's gap, which is too narrow in such crystals, and leave out excitons, which lower a real edge and so take back much of that error, or reverse it. In our two tests, that gap lay 0.3 and 0.4 eV above the measured edge of absorption.", "Coordinates of k are in the reciprocal axes of the conventional cell.", "The remaining notes are on the crystal's structure and ground state.", "In a crystal of molecules, the gap in r²SCAN+rVV10 was typically 35 to 45% narrower than by G₀W₀ in our tests."], "structure": {"cell": {"a": 8.855, "b": 9.167, "c": 10.116, "alpha": 70.74, "beta": 79.7, "gamma": 70.01}, "sites": [["C", "2i", 0.0319, 0.0504, 0.1813], ["C", "2i", 0.0882, 0.1836, 0.3506], ["C", "2i", 0.1017, 0.0588, 0.2994], ["C", "2i", 0.1105, 0.4813, 0.2034], ["C", "2i", 0.1483, 0.5742, 0.269], ["C", "2i", 0.1781, 0.4714, 0.0701], ["C", "2i", 0.1878, 0.1185, 0.4673], ["C", "2i", 0.2225, 0.1807, 0.5633], ["C", "2i", 0.258, 0.658, 0.2005], ["C", "2i", 0.2569, 0.954, 0.4763], ["C", "2i", 0.2854, 0.5574, 0.0001], ["C", "2i", 0.3222, 0.6489, 0.0674], ["C", "2i", 0.327, 0.0703, 0.6632], ["C", "2i", 0.3642, 0.8429, 0.5739], ["C", "2i", 0.3978, 0.9067, 0.669], ["C", "2i", 0.4402, 0.6698, 0.575], ["H", "2i", 0.0205, 0.0492, 0.7848], ["H", "2i", 0.0613, 0.836, 0.8597], ["H", "2i", 0.095, 0.5799, 0.373], ["H", "2i", 0.1248, 0.0297, 0.0963], ["H", "2i", 0.1473, 0.398, 0.0204], ["H", "2i", 0.1711, 0.3071, 0.5604], ["H", "2i", 0.2928, 0.7292, 0.2494], ["H", "2i", 0.3383, 0.5546, 0.8955], ["H", "2i", 0.3506, 0.6148, 0.5696], ["H", "2i", 0.4808, 0.827, 0.7482], ["H", "2i", 0.5052, 0.5996, 0.6689], ["H", "2i", 0.4728, 0.3395, 0.5158], ["O", "2i", 0.1118, 0.5584, 0.5874], ["O", "2i", 0.2046, 0.9184, 0.3742], ["S", "2i", 0.0395, 0.6182, 0.7123], ["I", "2i", 0.3814, 0.1503, 0.817], ["F", "2i", 0.4254, 0.7341, -0.0001]], "relaxed_in": "r²SCAN+rVV10", "starting_structure": "a measured one from the Crystallography Open Database"}, "values": {"refractive_index_at_long_wavelengths": 1.83, "electronic_permittivity": 3.34, "refractive_index_at_589_nm": 1.88, "refractive_index_at_589_nm_by_polarisation": {"at 28° from a": 1.75, "at 49° from b": 1.84, "at 32° from c": 2.05}, "birefringence_at_long_wavelengths": 0.267, "birefringence_at_589_nm": 0.306, "abbe_number": 20, "onset_of_direct_absorption_at_1_per_μm_eV": 4.23, "onset_above_band_gap_eV": 0.0, "onset_of_direct_absorption_at_10_per_μm_eV": 4.39, "direct_absorption_at_589_nm_per_μm": 0, "efficiency_of_an_ideal_solar_cell_0.5_μm_thick_by_direct_absorption_percent": 0.0}, "ground_state": {"method": "r²SCAN+rVV10", "program": "dft", "energy_above_hull_meV_per_atom": 249, "magnetic_order": "none"}, "notes_on_the_results": {"notes": ["Every transition is moved up by 0.72 eV, which makes the least direct gap 4.23 eV, as in HSE06. That is also its band gap.", "The transition across r²SCAN+rVV10's least direct gap, at the zone-boundary point k = (0, 0.5, 0), is weak: its Kane energy 2|p|²/m is 0.86 eV, as a mean over polarisations. The first transition at that point whose mean Kane energy is 1 eV or more lies 0.65 eV higher.", "Some polarisation reaches 1 per μm at 4.23 eV, and at 4.47 eV all of them do, a spread of 0.24 eV. The first polarisation lies at 39° from a and the last at 44° from a, 80° apart.", "Up to 11 eV, the mean ε₂, smoothed by 0.1 eV, has peaks of 3.2 at 4.9 eV, 4.6 at 5.6 eV and 3.3 at 7.8 eV."]}, "run_times": {"this_property": ["HSE06 single point with band energies (66 atoms, 8 k-points, bands at 4 k-points): 44 s on 32 vCPUs (Intel Xeon).", "r²SCAN+rVV10 single point with independent-particle optics (66 atoms, 36 k-points, 287 bands, k·p interpolation between the k-points): 2.5 min on 16 vCPUs (Intel Xeon).", "r²SCAN+rVV10 single point with independent-particle optics (66 atoms, 36 k-points, 1 k-point for the optics, 103 empty bands): 2.0 min on 16 vCPUs (Intel Xeon).", "Together these used 95 vCPU-minutes."]}}